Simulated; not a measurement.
{"formula": "Lu15YO24", "space_group": "C2", "property": "large polarons", "method": {"name": "r²SCAN, by Fröhlich's model and Feynman's solution of it, from the band masses, the Born charges and the vibrations at Γ", "program": "dft", "known_error": "In our tests on six simple semiconductors and halides, the electrons' coupling lay within 20% of the value that follows from measurements in five (listed by Devreese, arXiv:cond-mat/0004497) and was half of it in CuCl (whose measured phonon we took from memory), and holes, edges of d or f bands and compounds of Pb, Bi or Po weren't tested."}, "notes": ["r²SCAN puts lutetium's filled 4f level too high, which may make the holes too heavy. In our tests on 66 wide-gap oxides of Lu, their conductivity mass in r²SCAN was typically 1.5 times that on HSE06's bands, and in 20 it was over twice that.", "Masses are in electron masses, at the polar phonons' energy from each band edge, and α is the Fröhlich coupling. The model leaves out short-range forces, which can trap a carrier whatever its α.", "The remaining notes are on the crystal's structure and ground state.", "The gap in r²SCAN is typically 20 to 30% too narrow, by our tests."], "caution": "Some of these results are doubtful; see the notes after them.", "structure": {"cell": {"a": 14.66, "b": 10.375, "c": 10.372, "beta": 134.95}, "sites": [["Lu", "2a", 0, -0.0003, 0], ["Lu", "2a", 0, 0.5, 0], ["Lu", "2b", 0, 0.0663, 0.5], ["Lu", "4c", 0.0331, 0.2822, 0.7838], ["Lu", "4c", 0.0337, 0.7836, 0.2833], ["Lu", "4c", 0.2493, 0.0326, 0.0319], ["Lu", "4c", 0.2496, 0.0333, 0.5332], ["Lu", "4c", 0.2494, 0.2836, 0.2493], ["Lu", "4c", 0.2492, 0.7821, 0.2484], ["Y", "2b", 0, 0.5653, 0.5], ["O", "4c", 0.1083, 0.1531, 0.0111], ["O", "4c", 0.1082, 0.653, 0.2055], ["O", "4c", 0.1083, 0.9131, 0.511], ["O", "4c", 0.1104, 0.4108, 0.71], ["O", "4c", 0.1192, 0.8808, 0.9778], ["O", "4c", 0.1201, 0.1859, 0.4789], ["O", "4c", 0.1199, 0.381, 0.2618], ["O", "4c", 0.1214, 0.6862, 0.7648], ["O", "4c", 0.1522, 0.1404, 0.7821], ["O", "4c", 0.1522, 0.4247, 0.0227], ["O", "4c", 0.1531, 0.9247, 0.2829], ["O", "4c", 0.1549, 0.6437, 0.5235]], "relaxed_in": "r²SCAN", "starting_structure": "a guess, made by putting other elements into another crystal's structure, and relaxing or resizing it with learned potentials"}, "values": {"electron_frohlich_coupling": 1.68, "electron_polaron_binding_meV": 121, "electron_polaron_mass_m_e": 0.62, "hole_frohlich_coupling": 4.4, "hole_polaron_binding_meV": 329, "hole_polaron_mass_m_e": 10, "mean_longitudinal_polar_phonon_meV": 70}, "ground_state": {"method": "r²SCAN", "program": "dft", "energy_above_hull_meV_per_atom": 1, "magnetic_order": "none"}, "notes_on_the_results": {"notes": ["ε∞ is 3.87 and ε₀ is 12.6, and 1/ε∞ − 1/ε₀, as a mean over directions, is 0.180. The longitudinal polar modes that screen most lie at about 72 meV.", "Electrons, at Γ: the conductivity mass is 0.45, and α uses ⟨√m⟩² = 0.45. Summed over the polar modes, α is 1.68, and with a mean phonon of 70 meV the length √(ħ/2mω) is 11.0 Å. The polaron is bound by 121 meV, and its mass is 0.62.", "Holes, at Γ: the conductivity mass is 3.3, and α uses ⟨√m⟩² = 3.1, over 3 bands. Summed over the polar modes, α is 4.40, and with a mean phonon of 70 meV the length √(ħ/2mω) is 4.2 Å. The polaron is bound by 329 meV, and its mass is 10. The bands' mixing, which is left out, would make the polaron heavier. By direction and band, the masses run from about 0.79 to 4.9 or more, so one mass stands for them only roughly. So heavy a carrier, with so short a length, may really be a small polaron, which this model doesn't describe."]}, "run_times": {"this_property": ["r²SCAN DFPT Γ-point phonons, permittivity and Born charges with their ground state (40 atoms, 24 k-points, further k-points of its own for the field's response): 7.2 min on 16 vCPUs (Intel Xeon).", "r²SCAN single point with band energies (40 atoms, 24 k-points, bands at 105 k-points): 88 s on 16 vCPUs (Intel Xeon).", "Together these used 2.3 vCPU-hours."]}}